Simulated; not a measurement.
{"material": "amorphous Hf₈₄Ti₁₀Ta₆ oxide", "family": "amorphous high-κ oxides", "design": {"base": "Hf", "second": "Ti", "second_percent": 10, "third": "Ta", "third_percent": 6, "fourth": null, "fourth_percent": 0, "nitrogen": 0}, "nominal_atomic_percent": {"Hf": 27.72, "O": 67.0, "Ta": 1.98, "Ti": 3.3}, "method": "One cell of this glass, which learned potentials quenched from the melt and DFT then relaxed. One cell's values scatter about the glass's. Springs kept the hot anions from pairing. So fast a quench leaves more disorder than a real glass has, and the composition may really crystallise or unmix. VASP then calculated the cells in r²SCAN+rVV10 at one k-point, without spin. A cell counts as relaxed if no force is over 0.15 eV/Å. A learned potential proposes how the ions follow a strain or a field, and directions in which it slides are pinned. That can leave one cell's modulus a fifth too high. The moduli are Voigt's averages, an upper bound. Neighbours are counted within 1.32 times the cation's usual distance to its three nearest anions, and their means are over the cations. The mean bond length averages each kind of bond's median. The formation energy is from the elements' crystals and molecules, whose runs had their own cutoff and k-meshes, with no correction. The electrons' responses are plain r²SCAN's. The spectrum is of independent electrons on a finer mesh, with the empty bands raised by HSE06's shift. Tauc's line is fitted where α is 30,000 to 200,000 per cm, and no gap is given where it ends well below the cells' lowest transitions. The index is at 633 nm, from ε∞ in a finite field, with that spectrum's dispersion.", "check_against_measurements": {"summary": "Against measurements on dense films and bulk glasses of oxides and oxynitrides, this method's mean error, and its root-mean-square error in a change, were: density 1% low and 5% (45 cases); Young's modulus 18% low and 21% (29 cases); index 1% high and 3% (34 cases); dielectric constant κ 3% low and 37% (76 cases); Tauc gap 13% low and 23% (31 cases, and 1 with no value). Over amorphous materials of all sorts, they were 1% high and 2% for 50 bond lengths, and 1% high and 13% for 53 coordination numbers. No formation energy or thermal conductivity was compared.", "properties": {"density": {"bar": "met", "least_change_taken_as_resolved": "12%"}, "Young's modulus": {"bar": "missed, with an error in a change of 21% (23% among films), against a bar of 11% and 64% for predicting no change", "least_change_taken_as_resolved": "26%"}, "refractive index": {"bar": "missed, with an error in a change of 4.1% among films, against a bar of 3.5% and 19% for predicting no change", "least_change_taken_as_resolved": "7%"}, "dielectric constant κ": {"bar": "missed, with an error in a change of 37% (45% among films), against a bar of 15% and 90% for predicting no change", "least_change_taken_as_resolved": "57%"}, "Tauc gap": {"bar": "missed, with an error in a change of 23%, against a bar of 9% and 39% for predicting no change", "least_change_taken_as_resolved": "26%"}, "mean bond length": {"bar": "missed, with an error in a change of 2.7% among films, against a bar of 2% and 22% for predicting no change", "least_change_taken_as_resolved": "4%"}, "mean coordination number": {"bar": "missed, with an error in a change of 13% (15% among films), against a bar of 10% and 69% for predicting no change", "least_change_taken_as_resolved": "17%"}}}, "atoms_in_the_cell": {"Hf": 28, "O": 67, "Ta": 2, "Ti": 3}, "density_g_per_cm3": 8.941, "youngs_modulus_gpa": 145.73, "mean_coordination": 6.364, "mean_bond_length_angstrom": 2.082, "formation_energy_ev_per_atom": -3.666, "static_dielectric_constant": 18.356, "refractive_index": 2.114, "tauc_gap_ev": 4.654, "bulk_modulus_gpa": 120.14, "shear_modulus_gpa": 56.143, "electronic_dielectric_constant": 4.333, "hse06_gap_between_levels_at_gamma_ev": 4.629, "failures": [], "structure_from_the_learned_potential": {"cubic_cell_side_angstrom": 10.718, "positions_angstrom": {"Hf": [[4.064, 8.651, 1.036], [3.754, 10.479, 8.234], [4.415, 5.21, 0.422], [7.554, 8.462, 1.398], [2.603, 6.547, 2.875], [1.452, 0.504, 5.719], [5.272, 1.991, 5.602], [8.126, 7.691, 6.303], [5.079, 7.547, 8.555], [3.493, 4.916, 5.92], [3.724, 1.513, 0.555], [0.295, 5.806, 4.688], [0.3, 5.66, 8.019], [0.791, 0.162, 9.461], [2.226, 3.493, 9.072], [9.146, 2.515, 9.061], [7.752, 5.036, 3.721], [1.84, 7.618, 9.878], [9.348, 8.136, 9.334], [8.7, 0.367, 6.783], [2.671, 3.103, 3.097], [6.928, 2.471, 1.74], [6.843, 10.048, 4.199], [6.626, 5.081, 7.449], [7.576, 4.988, 10.571], [1.854, 8.256, 6.342], [6.609, 10.578, 9.799], [10.018, 9.037, 3.822]], "O": [[2.976, 4.772, 1.843], [0.216, 9.108, 10.155], [9.54, 4.339, 4.199], [7.692, 1.054, 8.585], [6.134, 4.381, 1.141], [8.745, 5.077, 1.688], [4.602, 6.739, 1.842], [4.015, 3.305, 4.707], [8.542, 9.501, 5.293], [6.99, 6.761, 2.871], [8.193, 6.963, 10.69], [7.37, 5.711, 5.638], [0.542, 5.829, 2.544], [6.27, 8.326, 5.072], [6.339, 0.806, 0.904], [4.219, 6.273, 4.406], [1.162, 2.464, 6.096], [4.779, 0.792, 9.655], [6.841, 3.328, 3.638], [0.213, 10.507, 2.67], [8.126, 4.361, 8.69], [3.872, 7.057, 10.165], [10.542, 4.65, 6.345], [5.874, 5.542, 9.55], [4.727, 5.974, 7.186], [0.502, 2.659, 3.435], [8.67, 9.229, 7.746], [5.847, 8.693, 10.696], [10.056, 0.934, 5.221], [9.456, 7.161, 4.756], [2.98, 3.708, 7.371], [9.301, 6.693, 7.725], [2.476, 1.088, 3.998], [1.75, 10.37, 7.583], [2.919, 9.703, 5.289], [6.888, 7.194, 7.813], [3.624, 8.457, 3.171], [3.433, 8.347, 7.671], [5.597, 9.558, 8.255], [2.854, 9.491, 10.013], [9.575, 7.883, 2.061], [1.329, 7.559, 4.271], [0.365, 9.456, 5.584], [0.77, 7.78, 8.083], [8.041, 2.97, 0.045], [8.273, 9.528, 10.52], [5.884, 9.058, 2.522], [1.754, 6.172, 6.403], [0.147, 3.72, 8.927], [2.104, 7.632, 1.194], [1.87, 2.047, 1.414], [4.0, 1.036, 6.72], [10.638, 6.514, 10.213], [7.017, 0.81, 5.675], [5.128, 0.457, 4.058], [10.221, 0.872, 8.158], [8.286, 9.789, 2.837], [10.393, 1.414, 10.708], [5.821, 3.463, 6.761], [8.83, 1.846, 2.304], [4.45, 2.47, 2.11], [8.94, 2.57, 6.804], [3.54, 10.521, 1.695], [2.036, 5.565, 9.222], [2.064, 4.81, 4.273], [3.794, 3.472, 10.322], [2.341, 1.448, 9.477]], "Ta": [[10.206, 2.885, 5.409], [10.643, 1.492, 1.991]], "Ti": [[3.553, 10.361, 3.632], [10.059, 6.313, 1.306], [5.39, 7.433, 3.603]]}}, "structure_relaxed_by_dft": {"cubic_cell_side_angstrom": 10.689, "positions_angstrom": {"Hf": [[4.044, 8.638, 1.031], [3.741, 10.454, 8.214], [4.419, 5.202, 0.436], [7.543, 8.442, 1.39], [2.581, 6.543, 2.865], [1.471, 0.512, 5.727], [5.261, 1.994, 5.581], [8.09, 7.675, 6.267], [5.067, 7.508, 8.528], [3.458, 4.922, 5.899], [3.731, 1.512, 0.542], [0.276, 5.792, 4.672], [0.272, 5.623, 8.007], [0.795, 0.158, 9.45], [2.228, 3.481, 9.054], [9.116, 2.494, 9.042], [7.716, 5.014, 3.696], [1.855, 7.595, 9.819], [9.33, 8.109, 9.288], [8.689, 0.36, 6.76], [2.667, 3.112, 3.088], [6.879, 2.456, 1.743], [6.826, 10.029, 4.188], [6.626, 5.059, 7.429], [7.563, 4.971, 10.542], [1.828, 8.24, 6.342], [6.596, 10.534, 9.765], [10.003, 9.015, 3.811]], "O": [[2.964, 4.768, 1.838], [0.224, 9.073, 10.126], [9.501, 4.333, 4.183], [7.684, 1.042, 8.564], [6.132, 4.389, 1.171], [8.724, 5.054, 1.688], [4.59, 6.73, 1.845], [4.002, 3.316, 4.693], [8.525, 9.485, 5.269], [6.971, 6.755, 2.86], [8.176, 6.937, 10.663], [7.341, 5.687, 5.606], [0.538, 5.811, 2.536], [6.254, 8.305, 5.068], [6.324, 0.774, 0.905], [4.173, 6.286, 4.403], [1.174, 2.466, 6.077], [4.786, 0.809, 9.607], [6.811, 3.292, 3.66], [0.231, 10.476, 2.661], [8.139, 4.359, 8.671], [3.873, 7.032, 10.145], [10.512, 4.626, 6.326], [5.866, 5.522, 9.521], [4.724, 5.952, 7.153], [0.51, 2.67, 3.417], [8.62, 9.201, 7.72], [5.84, 8.664, 10.674], [10.042, 0.935, 5.199], [9.409, 7.14, 4.721], [2.989, 3.702, 7.356], [9.266, 6.666, 7.677], [2.469, 1.091, 3.99], [1.74, 10.313, 7.582], [2.914, 9.669, 5.291], [6.876, 7.166, 7.788], [3.595, 8.441, 3.157], [3.376, 8.291, 7.706], [5.572, 9.52, 8.225], [2.855, 9.489, 10.001], [9.559, 7.859, 2.05], [1.302, 7.554, 4.253], [0.353, 9.444, 5.585], [0.72, 7.76, 8.066], [7.994, 2.95, 0.048], [8.267, 9.499, 10.482], [5.861, 9.033, 2.524], [1.728, 6.158, 6.385], [0.155, 3.696, 8.912], [2.107, 7.612, 1.17], [1.878, 2.045, 1.398], [3.95, 1.035, 6.676], [10.605, 6.479, 10.17], [6.992, 0.801, 5.675], [5.118, 0.475, 4.032], [10.208, 0.861, 8.133], [8.269, 9.752, 2.827], [10.363, 1.421, 10.678], [5.832, 3.423, 6.774], [8.798, 1.831, 2.307], [4.472, 2.476, 2.096], [8.914, 2.555, 6.791], [3.543, 10.506, 1.7], [2.035, 5.554, 9.182], [2.046, 4.802, 4.254], [3.794, 3.47, 10.308], [2.357, 1.437, 9.437]], "Ta": [[10.179, 2.879, 5.389], [10.615, 1.494, 1.986]], "Ti": [[3.542, 10.34, 3.623], [10.035, 6.29, 1.292], [5.37, 7.422, 3.592]]}}, "run_times": ["melt and quench on the learned potential PET-MAD-S 1.6 (with VASP's single points, to correct its pressure), 6 runs (100 atoms): 5,341 to 12,214 s each on 4 vCPUs (AMD EPYC, Intel Xeon).", "r²SCAN+rVV10 relaxation in VASP, 6 runs (100 atoms): 528 to 2,968 s each on 16 vCPUs (AMD EPYC, Intel Xeon).", "r²SCAN response to a field in VASP, 4 runs (100 atoms): 923 to 1,735 s each on 16 vCPUs (AMD EPYC, Intel Xeon).", "r²SCAN+rVV10 force constants in VASP, 4 runs (100 atoms): 644 to 1,029 s each on 16 vCPUs (AMD EPYC, Intel Xeon).", "r²SCAN+rVV10 elastic constants in VASP, 6 runs (100 atoms): 913 to 1,662 s each on 16 vCPUs (AMD EPYC, Intel Xeon).", "HSE06 levels in VASP, 4 runs (100 atoms): 269 to 381 s each on 16 vCPUs (AMD EPYC, Intel Xeon).", "r²SCAN optical spectrum in VASP, 4 runs (100 atoms): 681 to 1,308 s each on 16 vCPUs (AMD EPYC)."]}